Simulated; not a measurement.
{"formula": "TiMo", "space_group": "Amm2", "property": "magnetic ground state among collinear orders", "method": {"name": "r²SCAN", "program": "dft", "known_error": "On metals with no moment on V to Ni or in an f shell in our tests, it told rightly whether a magnet has a net moment or is an antiferromagnet in 4 of 7, gave moments to 7 of 18 that have no magnetic order, and made weak magnets' moments several times too large. Its competing phases and elements may have used any of our builds. Put on one zero, their energies agreed within 0.13 meV per atom in nine of ten, but about one magnetic run in fifty ended in another state."}, "structure": {"cell": {"a": 4.433, "b": 6.411, "c": 8.964}, "sites": [["Ti", "2a", 0, 0, 0], ["Ti", "2b", 0.5, 0, 0.2295], ["Ti", "4d", 0, 0.2292, 0.7378], ["Mo", "2a", 0, 0, 0.4809], ["Mo", "2b", 0.5, 0, 0.7421], ["Mo", "4e", 0.5, 0.2459, 0.4876]], "relaxed_in": "r²SCAN", "starting_structure": "a calculated one from the Open Quantum Materials Database"}, "values": {"magnetic_order": "none", "kind_of_order_is_decided_in_this_method": true, "net_moment_μB_per_formula_unit": 0.0}, "ground_state": {"method": "r²SCAN", "program": "dft", "energy_above_hull_meV_per_atom": 43}, "notes_on_the_results": {"notes": ["Another structure of this formula, one from Alexandria in space group Imma, lies 37 meV per atom below the crystal.", "No lower state came from starting with parallel or opposed spins."]}}